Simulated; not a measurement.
{"formula": "ZrTaMnRu", "space_group": "P4mm", "property": "Mössbauer parameters", "of": {"nucleus": "99Ru"}, "method": {"name": "r²SCAN", "program": "dft", "known_error": "In our tests its isomer shifts missed 11 measured ones by 0.06 mm/s on average, of a range of 1.9."}, "notes": ["The parameters are for atoms at rest. Velocities are for the γ ray of 89.4 keV. The coupling is eQVzz, for the excited level's tabulated quadrupole moment Q of +231 mb (Stone, IAEA, INDC(NDS)-0833, 2021).", "The isomer shift is against Ru metal, from the density at the nucleus by a straight line that is fitted to the measured shifts of 11 sites. Four of those are complex ions, which we calculated in salts of our own choice. We haven't compared this nucleus's calculated couplings with measured ones.", "Spin–orbit coupling is left out, which can move the gradients at and beside Ta. In our tests it moved some heavy elements' by next to nothing, and Bi's in Bi₂Se₃ by over half."], "values": {"sites": {"Ru": {"isomer_shift_mm_per_s": 0.0, "quadrupole_coupling_mm_per_s": 0.0, "Vzz_1e21_V_per_m2": -0.012, "asymmetry": 0, "Vzz_axis": "along c (towards a neighbouring Mn)"}}}, "structure": {"cell": {"a": 3.146, "c": 6.364}, "sites": [["Zr", "1a", 0, 0, 0], ["Ta", "1a", 0, 0, 0.4831], ["Mn", "1b", 0.5, 0.5, 0.257], ["Ru", "1b", 0.5, 0.5, 0.7309]], "relaxed_in": "r²SCAN", "starting_structure": "a calculated one from the Alexandria database"}, "ground_state": {"method": "r²SCAN", "program": "dft", "energy_above_hull_meV_per_atom": 96, "magnetic_order": "none"}, "notes_on_the_results": {"notes": ["By Löwdin's projections, Ru's d orbitals hold 7.39 electrons, and dxy + dx²−y² − (dxz + dyz)/2 − dz² is +0.04, with z along the axis of Vzz. These counts move charge from anions to cations, so they compare only between sites with like neighbours, and to about 0.03 electron. A positive imbalance makes Vzz more positive, but uneven p orbitals, which aren't counted, often outweigh it."]}, "run_times": {"this_property": ["r²SCAN single point with electric field gradients (4 atoms, 15,552 k-points): 36 s on 16 vCPUs (AMD EPYC).", "r²SCAN single point with electric field gradients (4 atoms, 5,832 k-points): 31 s on 4 vCPUs (AMD EPYC).", "r²SCAN single point (4 atoms, 3,150 k-points): 30 s on 4 vCPUs (AMD EPYC).", "Together these used 14 vCPU-minutes."]}}